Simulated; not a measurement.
{"formula": "C4H6ClLiO6", "space_group": "P-1", "property": "orbital make-up of the electronic states", "method": {"name": "r²SCAN+rVV10, with Löwdin's projections of the states", "program": "our DFT code", "known_error": "In our tests on 61 crystals, our DFT code and VASP agreed within 0.05 eV on a centre and 1 point on a share nine times in ten, but another choice of orbitals often changes a share by 10 to 60% of itself, and typically moves a centre by 0.1 eV, or by 0.3 for an early metal's d and 0.7 for a metal's p."}, "notes": ["Our DFT code projects the states on free atoms' orbitals, made orthogonal by Löwdin's method, and our own script averages over energy, so counts and shares are approximate.", "A shell's centre is the mean energy of the middle 80% of its filled states, over all its element's atoms, and its marks are the means around their 10% and 90% points. Its count includes its share of the bonds, so a formally empty shell has one too.", "What a shell has below the lowest energy that is counted, as in the 2s bands of N, O and F, is left out, so its count can be short.", "Energies are from the valence-band top, and states are counted down to −12 eV. A shell may have gaps between its marks, so its centre is a mean and needn't be a level. Weight in a distant band can pull a mark far out, and the centre too.", "The shares of the highest filled and the lowest empty state are means over any states that are degenerate with them. Those within 0.3 eV can differ, since a flatter band nearby can outweigh that state.", "The rest of the states lies in shells that aren't named, such as most elements' outer s, or in no orbital, as between the atoms. Most metals' empty p shells aren't projected on, so their neighbours' counts and shares take in part of that weight.", "The remaining notes are on the crystal's structure and ground state.", "The gap in r²SCAN+rVV10 is typically 20 to 30% too narrow, by our tests."], "structure": {"cell": {"a": 4.95, "b": 7.868, "c": 9.58, "alpha": 88.69, "beta": 81.65, "gamma": 73.31}, "sites": [["Li", "2i", 0.0702, 0.1236, 0.4063], ["H", "2i", -0.0015, 0.2229, 0.0316], ["H", "2i", 0.0212, 0.4683, 0.8745], ["H", "2i", 0.1891, 0.3955, 0.6252], ["H", "2i", 0.3311, 0.0861, 0.9445], ["H", "2i", 0.3895, 0.3788, 0.8855], ["H", "2i", 0.4621, 0.209, 0.6644], ["C", "2i", 0.0572, 0.171, 0.706], ["C", "2i", 0.1394, 0.1927, 0.9319], ["C", "2i", 0.2039, 0.3504, 0.8544], ["C", "2i", 0.2441, 0.2903, 0.7007], ["O", "2i", 0.0108, 0.8781, 0.1643], ["O", "2i", 0.0303, 0.8844, 0.3926], ["O", "2i", 0.1848, 0.7171, 0.7022], ["O", "2i", 0.3371, 0.4606, 0.3497], ["O", "2i", 0.4485, 0.1468, 0.3584], ["O", "2i", 0.4919, 0.2879, 0.1383], ["Cl", "2i", 0.4806, 0.7026, 0.7151]], "relaxed_in": "r²SCAN+rVV10", "starting_structure": "a measured one from the Crystallography Open Database"}, "values": {"filled_shells": {"H 1s": {"electrons_per_atom": 0.7, "centre_eV": -4.15, "lower_mark_eV": -9.8, "upper_mark_eV": -0.9}, "C 2p": {"electrons_per_atom": 2.7, "centre_eV": -3.83, "lower_mark_eV": -7.9, "upper_mark_eV": -1.1}, "O 2p": {"electrons_per_atom": 4.7, "centre_eV": -2.81, "lower_mark_eV": -7.4, "upper_mark_eV": -0.2}, "Cl 3p": {"electrons_per_atom": 1.4, "centre_eV": -7.08, "lower_mark_eV": -7.4, "upper_mark_eV": -5.4}}, "shares_within_0.3_eV_of_the_valence_band_top_percent": {"O 2p": 96, "C 2p": 2, "H 1s": 1, "the rest": 1}, "shares_within_0.3_eV_of_the_conduction_band_bottom_percent": {"C 2p": 54, "O 2p": 31, "H 1s": 9, "the rest": 6}, "shares_of_the_highest_filled_state_percent": {"O 2p": 98, "C 2p": 1, "H 1s": 1, "the rest": 1}, "shares_of_the_lowest_empty_state_percent": {"C 2p": 51, "O 2p": 29, "H 1s": 12, "the rest": 7}}, "ground_state": {"method": "r²SCAN+rVV10", "program": "our DFT code", "energy_above_hull_meV_per_atom": 595, "magnetic_order": "none"}, "run_times": {"this_property": ["Our DFT code, r²SCAN+rVV10 single point with density of states (36 atoms, 72 k-points, 576-point k-mesh for the density of states): 69 s on 16 vCPUs (AMD EPYC)."]}}